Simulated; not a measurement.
{"formula": "ZrCu2Zn9", "space_group": "I4_1/amd", "property": "plasma frequency and Fermi velocity", "method": {"name": "r²SCAN", "program": "The DFT code and BoltzTraP2 26.3.1", "known_error": "In our tests on 28 metals, its plasma frequencies missed the measured ones by 13% in the median and were mostly too high, most of all in the magnets Fe and FeSn, at 1.7 and 2.6 times the measured."}, "notes": ["BoltzTraP2 interpolated the bands from 71 irreducible k-points. The sums over the Fermi surface are at 300 K, without spin–orbit coupling. The plasma frequency is Drude's, unscreened. All electrons are taken to have one mean free path λ, which isn't calculated. Correlations that make electrons heavier are left out."], "values": {"plasma_frequency_eV": 3.6, "rms_fermi_velocity_1e5_m_per_s": 6.55, "resistivity_times_mean_free_path_1e-16_ohm_m2": 26.2, "lowest_plasma_frequency_eV": 3.51, "highest_plasma_frequency_eV": 3.65, "resistivity_times_mean_free_path_along_best_axis_1e-16_ohm_m2": 24.8, "resistivity_times_mean_free_path_along_worst_axis_1e-16_ohm_m2": 29.4}, "structure": {"origin_choice": 2, "cell": {"a": 10.204, "c": 6.521}, "sites": [["Zr", "4a", 0, 0.75, 0.125], ["Cu", "8d", 0, 0, 0.5], ["Zn", "4b", 0, 0.25, 0.375], ["Zn", "32i", 0.1205, 0.0478, 0.1771]], "relaxed_in": "r²SCAN", "starting_structure": "a calculated one from the Alexandria database"}, "ground_state": {"method": "r²SCAN", "program": "dft", "energy_above_hull_meV_per_atom": 12, "magnetic_order": "none"}, "notes_on_the_results": {"notes": ["The plasma frequency is 3.65 eV in the ab plane and 3.51 along c, with a root mean square of 3.60. On their own k-mesh, these sums have 0.16 states per eV and atom at the Fermi level.", "The resistivity times λ is 24.8 × 10⁻¹⁶ Ω m² in the ab plane and 29.4 along c, with a harmonic mean of 26.2."]}, "run_times": {"this_property": ["r²SCAN single point with band energies, 3 runs (24 atoms, 160 k-points): from 19 s (bands at 36 k-points) to 2.0 min (bands at 320 k-points) on 16 vCPUs (Intel Xeon), summing to 2.8 min.", "BoltzTraP2, band interpolation and Boltzmann transport, 2 runs (24 atoms, 8 bands): 5 s (36 irreducible k-points) and 5 s (71 irreducible k-points) on 4 vCPUs (AMD EPYC).", "Together these used 45 vCPU-minutes."]}}